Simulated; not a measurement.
{"formula": "Ni2Pd3Cu4", "space_group": "C2/m", "property": "altermagnetism and spin splitting", "method": {"name": "r²SCAN", "program": "dft", "known_error": "Its classing of a given order agreed with a second analysis for all 137 antiferromagnets in our tests, so it is as sure as the calculated order and structure."}, "notes": ["In the calculated order, spins are opposed in all of the Ni–Ni pairs at 3.64 Å and in none at 3.68 Å. The real crystal's pattern can be another.", "The remaining notes are on the crystal's structure and ground state.", "r²SCAN can give a metal moments that are too large, or that the real one lacks, and can choose the wrong order."], "values": {"is_altermagnet": false, "largest_spin_moment_within_a_sphere_μB": 0.75}, "structure": {"cell": {"a": 8.3, "b": 3.679, "c": 7.831, "beta": 109.27}, "sites": [["Ni", "4i", 0.3336, 0, 0.7799], ["Pd", "2a", 0, 0, 0], ["Pd", "4i", 0.331, 0, 0.4358], ["Cu", "4i", 0.004, 0, 0.6735], ["Cu", "4i", 0.3324, 0, 0.1067]], "relaxed_in": "r²SCAN", "starting_structure": "a calculated one from the Alexandria database"}, "ground_state": {"method": "r²SCAN", "program": "dft", "energy_above_hull_meV_per_atom": 80, "magnetic_order": "antiferromagnetic"}, "notes_on_the_results": {"notes": ["It isn't an altermagnet, since a translation takes one spin's atoms to the other's, which makes the two spins' bands the same at every k-point. None of the orders that were searched is one."]}}